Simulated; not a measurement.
{"fragment": "Al(CH3)BrCl", "formula": "AlCH3BrCl", "face": "γ-TiAl(110)", "about": "Part of a network of reactions for the thermal atomic layer deposition of TiAl on itself. The slab was cut from the crystal at rev-vdW-DF2's lattice (a = 2.808, c = 4.064 Å), and is 8.4 Å thick, with its lowest 57% of atoms held and Al outermost. Its indices are those of the usual four-atom cell, whose a is √2 times that one. In rev-vdW-DF2 it had the lowest surface energy, by only 1 to 3%, of 8 endings of 5 low-index faces that aren't polar, each in its smallest cell, at chemical potentials midway between those of the film's equilibria with its two neighbouring solids. In rev-vdW-DF2's tests of this slab with Cl, CO and an adatom, a finer k-mesh than the energies' moved an energy of adsorption by up to 0.02 eV (1.3%), a wider cell (where the site was the same) by 0.02 eV (1.4%), and more held layers by 0.09 eV (6.0%), where the percentages are of those energies' mean size. The film is taken to be this form of the crystal, though it may grow in another, or be amorphous. The clean slab has no moment in rev-vdW-DF2, but r²SCAN+rVV10 has a magnetic state that is 5 meV an atom lower, which isn't used.", "method": "Plane-wave PAW DFT. rev-vdW-DF2 made the structures and vibrations, from starts that learned potentials proposed, and r²SCAN+rVV10, optB88-vdW and RPBE are single points on those structures. optB88-vdW is close kin to rev-vdW-DF2, so their agreement shows little, and RPBE has no dispersion, so it binds large fragments too weakly. A star marks what is adsorbed. Each fragment is alone in its cell on a clean face, where a film that grows is crowded and rough. Energies are electronic, with no zero-point energy unless they say so. The slab is Al48Ti36, with its lowest 48 atoms held, in a cell of 1.37 nm² by 25 Å, with a dipole correction. Its k-mesh is 2×2 shifted for structures and 3×3 for energies, which are extrapolated from a Gaussian smearing of 0.2 eV. Each energy had a search for lower electronic states. rev-vdW-DF2's also tested for a magnet, and the other methods have spin only where it found one. Free molecules and solids were relaxed in rev-vdW-DF2 too, in cells and meshes of their own, and each method has one cutoff for them and the slab. Atoms count as bonded within 1.22 times the sum of their covalent radii plus 0.1 Å, and hollows of different stacking aren't told apart. Wavenumbers are with the slab held still, so by the reduced mass the stretch of a bond to one of its atoms is too low, by up to about half where that atom is much the lighter.", "search": "The learned potential PET-MAD relaxed 112 starts, which were made by docking it at random sites. It then tried 64 changes to the lowest. Another learned potential relaxed 144 more starts. DFT relaxed 5 of the proposed structures.", "known_errors": ["Against 9 binding energies of H, O and small molecules on Ru, Rh and Ir, derived from measurements, the mean absolute error was 0.33 eV (29% of the mean size) in rev-vdW-DF2, 0.49 (43%) in r²SCAN+rVV10, 0.33 (29%) in optB88-vdW and 0.29 (25%) in RPBE. In rev-vdW-DF2, all of them were too strong. RPBE's error is mostly that of NH₃ and two alkanes, which it binds too weakly or not at all. In rev-vdW-DF2, 7 differences between them of over 0.2 eV (0.61 on average) were 25% off, and 100% had the right sign. So rev-vdW-DF2 missed our pass mark (0.2 eV and 25%, with differences under 50% off and 85% right in sign). Trends between faces are barely tested. No measured case had a halogen, a precursor or a large ligand, or was on Mo or a compound.", "In all 26 whole reactions that were checked against tabulated enthalpies (of metal halides, carbonyls and RuO₄), all four methods put the way from the gaseous precursor to the film too far uphill, by a mean 1.6 to 1.9 eV a molecule (47% to 57% of the mean size). Their spread doesn't show this error, and how it's shared among the steps is unknown.", "A random 75 early fragments were searched again, about three times as hard and from another seed. In rev-vdW-DF2 that found a state over 0.1 eV lower (3% of a mean formation energy) in 6 of them, by at most 0.8 eV. The larger ones among them had had about 50 to 65 starts on PET-MAD, where later ones have 112."], "first_starts_that_became_something_else_on_PET-MAD": {"AlBrCl* + CH3*": 3, "Al(CH3)Cl* + Br*": 2, "Al(CH3)Br* + Cl*": 1}, "adsorption_energy_eV": {"reaction": "Al(CH3)BrCl(g) → Al(CH3)BrCl*", "rev-vdW-DF2": -1.76, "r²SCAN+rVV10": -1.9, "optB88-vdW": -1.76, "RPBE": -0.97, "range": "0.93 eV, 58% of their mean size (0.14 eV without RPBE)", "signs": "agree"}, "formation_energy_eV": {"reaction": "Al(solid) + HBr(g) + CH4(g) + HCl(g) → Al(CH3)BrCl* + 1.5 H2(g)", "rev-vdW-DF2": -3.29, "r²SCAN+rVV10": -3.44, "optB88-vdW": -3.53, "RPBE": -2.39, "range": "1.14 eV, 36% of their mean size (0.24 eV without RPBE)", "signs": "agree"}, "desorption": {"about": "Whole, by detailed balance with an ideal gas, assuming that every collision sticks with no barrier, on 15 sites a nm². It may react sooner. The adsorbate's atoms vibrate harmonically on a rigid slab, with imaginary modes and those under 50 cm⁻¹ raised to that, which understates the entropy of what is loosely bound.", "°C": [200, 300, 400], "rev-vdW-DF2_zero_point_change_on_adsorbing_eV": -0.0, "free_energy_of_adsorption_at_10_Pa_eV": {"rev-vdW-DF2": [-0.42, -0.15, 0.12], "r²SCAN+rVV10": [-0.55, -0.28, -0.02], "optB88-vdW": [-0.42, -0.15, 0.12], "RPBE": [0.37, 0.64, 0.91]}, "log10_rate_constant_per_s": {"rev-vdW-DF2": [-0.6, 2.5, 4.6], "r²SCAN+rVV10": [-2.1, 1.3, 3.6], "optB88-vdW": [-0.6, 2.5, 4.6], "RPBE": [7.8, 9.4, 10.5], "range": [9.9, 8.1, 6.9], "range_without_RPBE": [1.5, 1.2, 1.0]}}, "in_rev-vdW-DF2": {"bonded": "Al to 4 Al and 1 Ti; Br to 1 Al; Cl to 1 Al", "bonds_to_the_slab_Å": {"Al1–Ti(s)": [2.81], "Al1–Al(s)": [2.91, 2.93, 3.0, 3.01], "Br2–Al(s)": [2.5], "Cl7–Al(s)": [2.34]}, "own_bonds_Å": {"Al1–Br2": 2.61, "Al1–C3": 1.98, "C3–H4": 1.1, "C3–H5": 1.1, "C3–H6": 1.1, "Al1–Cl7": 2.41}, "bader_charge_e": -1.06, "bader_charges_e": {"Al1": 1.35, "Br2": -0.81, "C3": -0.69, "H4": 0.01, "H5": -0.01, "H6": -0.02, "Cl7": -0.88}, "work_function_eV": {"clean": 4.29, "with_it": 4.71}, "d_band_centre_of_the_bonded_atoms_when_clean_eV": 1.13, "largest_move_of_a_slab_atom_Å": 0.18, "wavenumbers_cm-1": "31 50 55 96 105 118 136 149 167 192 221 276 602 636 657 1170 1384 1385 2915 2986 3006", "poses_and_their_eV_above_it_on_the_structures_mesh": [["Al to 4 Al and 1 Ti; Br to 1 Al; Cl to 1 Al", 0.0], ["Al to 4 Al and 1 Ti; Br to 1 Al; Cl to 1 Al", 0.1], ["Al to 3 Al and 1 Ti; Br to 1 Al; C to 1 Al; Cl to 1 Al", 0.24]], "structure_Å": "Al1 0.00 0.00 1.60; Br2 1.89 -1.46 2.65; C3 0.00 1.42 2.98; H4 -0.05 0.98 3.98; H5 0.91 2.04 2.92; H6 -0.86 2.10 2.85; Cl7 -1.78 -1.37 2.48; Ti(s) 0.01 -0.02 -1.20; Al(s) -2.09 -1.42 0.16; Al(s) 2.11 -1.42 0.16; Al(s) -2.07 1.41 -0.04; Al(s) 2.09 1.41 -0.04"}, "run_times": ["a search for a fragment's poses with the learned potential PET-MAD (91 atoms): 520 s on 16 vCPUs (AMD EPYC).", "relaxations with a learned potential, and not DFT (91 atoms): 24 s on one shared H100.", "rev-vdW-DF2 relaxation of a slab, 6 runs (84 to 91 atoms): 24 to 128 s each on 16 vCPUs (AMD EPYC).", "rev-vdW-DF2 single point on a slab, with a search for lower electronic states, 3 runs (84 to 91 atoms): 22 to 354 s each on 16 vCPUs (AMD EPYC).", "r²SCAN+rVV10 single point on a slab, with a search for lower electronic states, 2 runs (84 to 91 atoms): 85 to 320 s each on 16 vCPUs (AMD EPYC, Intel Xeon).", "optB88-vdW single point on a slab, with a search for lower electronic states, 2 runs (84 to 91 atoms): 35 to 91 s each on 16 vCPUs (AMD EPYC).", "RPBE single point on a slab, with a search for lower electronic states, 2 runs (84 to 91 atoms): 26 to 31 s each on 16 vCPUs (AMD EPYC).", "rev-vdW-DF2 force constants of an adsorbate by finite differences in the DFT code, 2 runs (91 atoms): 226 to 390 s each on 16 vCPUs (AMD EPYC)."]}